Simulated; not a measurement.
{"formula": "SnH5C2PO3", "space_group": "Cc", "property": "Mössbauer parameters", "of": {"nucleus": "119Sn"}, "method": {"name": "r²SCAN+rVV10", "program": "dft", "known_error": "In our tests its isomer shifts missed 27 measured ones by 0.12 mm/s on average, and its splittings were typically a quarter off, and too large for tin(II)."}, "notes": ["The parameters are for atoms at rest. Velocities are for the γ ray of 23.87 keV. The splitting has the sign of eQVzz, for the excited level's tabulated quadrupole moment Q of −132 mb (Stone, IAEA, INDC(NDS)-0833, 2021).", "The isomer shift is against CaSnO₃ or SnO₂, from the density at the nucleus by a straight line that is fitted to the measured shifts of 27 sites. How well it ranks similar crystals hasn't been tested.", "Spin–orbit coupling is left out, which can move the gradients at and beside Sn. In our tests it moved some heavy elements' by next to nothing, and Bi's in Bi₂Se₃ by over half.", "The remaining notes are on the crystal's structure and ground state.", "The gap in r²SCAN+rVV10 is typically 20 to 30% too narrow, by our tests."], "structure": {"cell": {"a": 4.597, "b": 18.291, "c": 6.396, "beta": 99.19}, "sites": [["Sn", "4a", 0, 0.0707, 0], ["H", "4a", 0.0702, 0.2632, 0.188], ["H", "4a", 0.1562, 0.3739, 0.8399], ["H", "4a", 0.2418, 0.2433, 0.9662], ["H", "4a", 0.3222, 0.1696, 0.366], ["H", "4a", 0.411, 0.3044, 0.1615], ["C", "4a", 0.0313, 0.3497, 0.9548], ["C", "4a", 0.1988, 0.2866, 0.0749], ["P", "4a", 0.4401, 0.0774, 0.621], ["O", "4a", 0.2245, 0.4647, 0.2136], ["O", "4a", 0.231, 0.0273, 0.4747], ["O", "4a", 0.3017, 0.1122, 0.7995]], "relaxed_in": "r²SCAN+rVV10", "starting_structure": "a measured one from the Crystallography Open Database"}, "values": {"sites": {"Sn": {"isomer_shift_mm_per_s": 3.21, "quadrupole_splitting_mm_per_s": 2.13, "Vzz_1e21_V_per_m2": -25.6, "asymmetry": 0.19, "Vzz_axis": "at 40° to its shortest bond (to O)"}}}, "ground_state": {"method": "r²SCAN+rVV10", "program": "dft", "energy_above_hull_meV_per_atom": 17, "magnetic_order": "none"}, "notes_on_the_results": {"notes": ["By Löwdin's projections, Sn's valence shell holds 1.74 s and 1.31 p electrons, of which the p orbital along the axis of Vzz holds 0.64 electrons, and the two across it 0.33 each on average. These counts move charge from anions to cations, so they compare only between sites with like neighbours, and to about 0.03 electron. In our tests such counts followed large changes of a gradient, but not always those of about 10%. In a few test crystals an s electron was worth about +3.6 mm/s of shift, and a p electron −0.4."]}, "run_times": {"this_property": ["r²SCAN+rVV10 single point with electric field gradients (24 atoms, 162 k-points): 14 s on 16 vCPUs (AMD EPYC).", "r²SCAN+rVV10 single point (24 atoms, 162 k-points): 19 s on 16 vCPUs (AMD EPYC).", "Together these used 8.8 vCPU-minutes."]}}